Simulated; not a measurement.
{"formula": "Ca2As2Te", "space_group": "I4/mmm", "property": "band gap", "method": {"name": "HSE06, without phonons or spin–orbit coupling, but for the values that name the coupling", "program": "dft", "known_error": "In our tests HSE06 closed several narrow gaps, of up to 0.3 eV, and an optical one of 0.75 eV. A zero can also be false where the real crystal has a lower symmetry."}, "notes": ["The calculation keeps the crystal's symmetry, so it could miss a gap that needs orbitals or charges to order, or atoms to pair."], "values": {"band_gap_eV": 0.0, "band_gap_with_spin_orbit_eV": 0.0}, "structure": {"cell": {"a": 3.936, "c": 16.334}, "sites": [["Ca", "4e", 0, 0, 0.3914], ["As", "4d", 0, 0.5, 0.25], ["Te", "2a", 0, 0, 0]], "relaxed_in": "r²SCAN+rVV10", "starting_structure": "a calculated one from the Alexandria database"}, "ground_state": {"method": "r²SCAN+rVV10", "program": "dft", "energy_above_hull_meV_per_atom": 110, "band_gap_eV": 0.0, "band_gap_with_spin_orbit_eV": 0.0, "magnetic_order": "none"}, "notes_on_the_results": {"notes": ["The valence and conduction bands overlap, by at least 0.35 eV.", "When HSE06 is made self-consistent with spin–orbit coupling, any gap is still under 0.05 eV."]}, "run_times": {"this_property": ["HSE06 single point with band energies (5 atoms, 147 k-points, bands at 10 k-points): 15 s on 16 vCPUs (AMD EPYC).", "HSE06+SOC single point with band energies (5 atoms, 147 k-points, bands at 3 k-points): 87 s on 16 vCPUs (AMD EPYC).", "Together these used 27 vCPU-minutes."]}}